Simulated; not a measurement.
{"film": "PtSi", "face": "PtSi(011)", "precursor": "Pt(PF3)4", "co_reactants": ["SiH4"], "about": "A calculated cycle of thermal atomic layer deposition (ALD), in growth on one face of the film itself, so it says nothing of nucleation on another material. Its values are calculated, and use a measurement only where they say so. The precursor and the process may never have been tried, and volatility wasn't calculated. * marks an adsorbed species, (g) a gas and (s) a solid. Formulas show which atoms are joined, and no multiple bonds.", "caveat": "In rev-vdW-DF2's tests of this slab with Cl, CO and an adatom, a finer k-mesh than the energies' moved an energy of adsorption by up to 0.02 eV (1.4%), and more held layers by 0.11 eV (9.7%), where the percentages are of those energies' mean size.", "series": ["Thermal ALD on PtSi(011) with SiH4, in which the metal's precursor changes", "Thermal ALD on PtSi(011) from Pt(PF3)4, in which the co-reactant changes", "Thermal ALD from Pt(PF3)4 and SiH4, in which the film or its face changes"], "conditions": "Pt(PF3)4 at 10 Pa for 2 s, then SiH4 at 100 Pa for 10 s, each followed by 5 s in vacuum.", "method": {"slab": "The slab was cut from the crystal at rev-vdW-DF2's lattice (a = 5.657, b = 3.626, c = 5.967 Å), and is 8.2 Å thick, with its lowest 50% of atoms held and Si outermost. In rev-vdW-DF2 it had the lowest surface energy of 37 endings of 9 low-index faces that aren't polar, each in its smallest cell, at chemical potentials midway between those of the film's equilibria with its two neighbouring solids.", "dft": "Plane-wave PAW DFT in our DFT code. Each adsorbed fragment and each step was calculated alone on a slab about 11 to 14 Å wide. Learned potentials proposed poses and paths, and rev-vdW-DF2 gave the structures and the adsorbates' harmonic vibrations. r²SCAN+rVV10, optB88-vdW and RPBE are single points on those. optB88-vdW is close kin to rev-vdW-DF2, so their agreement shows little. RPBE has no dispersion, and can leave a molecule unbound on those structures, which acts as a false barrier to its landing, so its kinetics means little for bulky precursors.", "network": "The steps were listed by rule: the loss of each ligand, the scissions of small fragments, chosen transfers of H and of ligands, and the ways to volatile products. A step outside that list may be faster. A metal complex or silane that any of our cycles doses is taken only in the pose in which it lands, even where a step makes it on the face. Some have a form that is lower by 0.2 to about 2 eV, so such a step can be far too slow.", "rates": "Harmonic transition-state theory, on the adsorbates' own modes less a saddle's lowest, with those under 50 cm⁻¹ raised to that, and ideal gases with their full entropy. There's no tunnelling, and equivalent paths count once. Diffusion and a molecule's landing in its adsorbed state are assumed to have no barrier. An atom joins or leaves a solid, with no barrier, as a bare adatom. On a flat face a lone one usually lies well above the solid, so the last ligand may leave more easily at a real step or island. A metal atom can also do so with one of the face's O, as at a kink, and in a further run with one halogen. Either can give etching, which may or may not be real. Where DFT's layers of a compound film's own elements, or of Al or Zn, gather into islands, atoms also pass straight between those and the solids, which can speed etching as well as growth, though a step's values are a lone adatom's. Other atoms first have to leave theirs.", "simulation": "Our own mean-field rate equations, with 15 sites a nm² and nothing fitted to measurements, ran from the clean face for up to 100 cycles. Residues can go on building up for thousands, so even a growth that isn't marked as still changing may later fall, or stop. By-products never return, one with a metal, Si or B but no C or H leaves no faster than its vapour pressure in that functional allows (where it isn't also a reactant, and the calculated solids and 100 Pa of O2 can make it up; RPBE's is often many powers of ten above the others', and can give false etching), and the face keeps its structure. In a cycle, residues stay on top and block the face, and a solid that their chemical potentials favour is only noted. The precursor was also run by itself, on the steps that all its cycles on this face share, and once more with its metal's carbides, nitrides, oxides and phosphides free to grow and one atomic layer of the film within reach. Any carbon of its own can also become graphite, with no barrier, in a third such run, and in no other. In those three its own O, and its N except on a nitride, are crowded as its other fragments are. No other solid has a surface of its own, so the model can miss the growth of an oxide that ends a real window. The cycles ended sooner only where they repeated exactly, or were very slow to integrate. Any others are marked as still changing if their deposit varied by over 5% plus 0.005 atoms a nm² in the last 30, unless they swing. A swing's mean can depend on the time steps. The metal and each calculated compound of the film's two elements can grow, with no barrier to nucleation or to mixing, though a bare metal atom reaches a compound only through its pure solid, and one atomic layer of the earlier film can react in each cycle, or in the whole of a reactant's run by itself. Many windows rest on that depth. Pt2Si3 is left out, as it's unstable to PtSi and Si at 300 °C in all four functionals. Si or B that nothing takes up stays adsorbed, so its dose limits itself by assumption. Bare foreign adatoms that are under 1e-20 a site name no solid, unless the face also holds islands of them, or bare carbon chains.", "crowding": "A fragment's binding weakens as in DFT's layers of it, or of one with the same two or more atoms other than H, and steeply beyond the densest, which a small cell can make too sharp for a large ligand. Any other, and NH3, is raised by the layer's spreading pressure times its van der Waals footprint, and if it's volatile by at most its binding. Any attraction in DFT's layers is left out, unless single atoms gather into islands. A gas with a calculated vapour pressure counts as volatile above 1e-4 Pa, a sharp switch that can itself start or stop the growth. Only this cycle's own layers lend their curves, so another cycle on this face may crowd the same fragment differently. A molecule that may lie on top of the layer takes almost no room, so one that evaporates slowly can pile up past a layer. A metal complex's saddle is raised as its reactants are, and any other by the mean of its two sides. There are no hydrogen bonds between unlike species, so NH3 and H2O are hindered too much. In 5678 of our rev-vdW-DF2 calculations of a fragment or a saddle in a layer of another, made after this rule was chosen, the mean rise was 0.52 eV, and 0.80 eV by this rule, whose mean error was 0.50 eV (77% of the rises' mean size). 40% of those layers were of O, CO, Cl or F, and 75% on pure metals. A full layer can jam, since a step's products need their whole size in it, which can give a false lack of growth. Growth can be very sensitive to those sizes: making one residue 7% smaller cut one cycle's a hundredfold, and giving fragments that differ only in H their own sizes, in place of one, moved some onsets by over 200 K, in several functionals alike. The model also assumes that H crowds only H, that bare metal atoms crowd only each other, that a co-reactant's own O, N, halogen, Si, B, Al or Zn species crowd only each other (but for O beside a halide or oxide precursor), and that all the rest crowd each other. In DFT's layers those groups do crowd each other. The assumption stands in for a real layer's defects and for reactions on top of it, so the groups' amounts can add up to more than a real face holds. One further run has a single group."}, "checks_against_measurements": ["This model missed our pass mark against published processes (70% of each outcome right, and temperatures within 50 K, better than guessing their median and 75% in order). So did an earlier version, whose cases guided its changes. It ran at its own doses, on flat faces, and is fitted to no case, but wasn't built blind to any. Growth counted, self-limited or not, at any temperature that the paper tried, unless one foreign solid stayed favoured. The figures are rev-vdW-DF2's. Its new cases are too few for a pass. Of 6 processes that grew the metal, it grew it in 3, but all of those are just old cases with one more dose. In 6 that grew an oxide or a nitride, it grew no metal, but nothing else either. For 7 precursors, its temperatures of decomposition were a mean 219 K from the published ones (42% of the absolute temperature; +162 K with its sign), or 120 K (23%; +40 K) if their carbon can become graphite, against 85 K for guessing their median. Many of the published ones are only upper bounds, and one is disputed. On the old cases, which are no test of the changes, it grew the metal in 19 of the 24 that did (RPBE in 4, and rev-vdW-DF2 in 2 if every adsorbate crowds every other), and wrongly in 3 of the 11 that didn't. It was off by 78 K (16%; +58 K) in 18 lowest reported temperatures of growth, against 47 K for guessing, and by 267 K (50%; +255 K) in 8 of decomposition, or 126 K (24%; +37 K) with graphite, against 86 K. Temperatures outside 50 to 650 °C count as those ends, and without graphite 9 of the 15 precursors didn't decompose below 650 °C. Most of the processes that grew the metal burn the ligands of Ru, Rh or Ir, and none confirms the model's growth from a chloride, or of a silicide or an aluminide.", "Against the tabulated enthalpies of 26 whole reactions of 12 precursors (halides, carbonyls and RuO₄), for each molecule of precursor, the mean absolute error was 1.57 eV (47% of the mean size) in rev-vdW-DF2, 1.59 (47%) in r²SCAN+rVV10, 1.94 (57%) in optB88-vdW and 1.76 (52%) in RPBE. Every one was too far uphill in every method, so the methods' spread doesn't show this error. VASP repeated three of them in all but RPBE, and was a further 0.05 to 0.36 eV uphill (2% to 13% of the error). In rev-vdW-DF2, 93 differences between them of over 0.3 eV (5.1 on average) were 15% off, and 95% had the right sign. So rev-vdW-DF2 missed our pass mark (0.5 eV and 15%). For 3 that burn two precursors' ligands, the mean absolute error was 5.53 eV (8.9% of the mean size) in rev-vdW-DF2, 4.46 (7.1%) in r²SCAN+rVV10, 5.67 (9.1%) in optB88-vdW and 4.88 (7.8%) in RPBE. So rev-vdW-DF2 missed our pass mark (the same).", "Against 15 barriers of small molecules on Ru, Rh, Ir and NiAl, derived from measurements (three are those of functionals that match molecular beams, one of them RPBE), the mean absolute error was 0.41 eV (46% of the mean size) in rev-vdW-DF2, 0.50 (55%) in r²SCAN+rVV10, 0.35 (39%) in optB88-vdW and 0.16 (18%) in RPBE. On average rev-vdW-DF2 put the 7 from the gas 0.56 eV (77%) too low, the 5 splittings on the surface 0.29 eV (31%) too low and the 3 recombinations 0.28 eV (22%) too high. In rev-vdW-DF2, 29 differences between them of over 0.2 eV (0.87 on average) were 58% off, and 86% had the right sign. So rev-vdW-DF2 missed our pass mark (0.2 eV and 25%, with differences under 50% off and 85% right in sign). RPBE met it. Trends between faces are barely tested. No measured case had a halogen, a precursor or a large ligand, or was on Mo or a silicide.", "Against 9 binding energies of H, O and small molecules on Ru, Rh and Ir, derived from measurements, the mean absolute error was 0.33 eV (29% of the mean size) in rev-vdW-DF2, 0.49 (43%) in r²SCAN+rVV10, 0.33 (29%) in optB88-vdW and 0.29 (25%) in RPBE. In rev-vdW-DF2, all of them were too strong. RPBE's error is mostly that of NH₃ and two alkanes, which it binds too weakly or not at all. In rev-vdW-DF2, 7 differences between them of over 0.2 eV (0.61 on average) were 25% off, and 100% had the right sign. So rev-vdW-DF2 missed our pass mark (0.2 eV and 25%, with differences under 50% off and 85% right in sign). Trends between faces are barely tested. No measured case had a halogen, a precursor or a large ligand, or was on Mo or a compound."], "this_network": {"fragments": 32, "steps": {"with a saddle": 32, "with no saddle on their lowest proposed path": 1, "dropped, since a fragment of theirs falls apart by itself": 1}, "layers": 9}, "how_steps_are_given": "Each functional's list is the reaction energy and the barrier (electronic, in eV), and log10 of the rate constant per second at 200, 300 and 400 °C. All are for the bare face, and count from reactants that lie apart, so crowding changes them. A rate is the constant times each reactant's coverage, and a landing's is for one site at its dose's pressure. The bonds and the prefactor are rev-vdW-DF2's, and the prefactor goes with the electronic barrier at 300 °C. The lists of fastest steps rank only scissions, chosen transfers and desorption, and not additions or most other reverse steps, which may be faster.", "cycle": {"simulation": "rev-vdW-DF2's at 225 °C", "its last cycle's balance for each Pt atom, to two figures, without traces but with side reactions, which an endless supply of gas can make huge": "Pt(PF3)4(g) + SiH4(g) → 0.99 PtSi(s) + 4 PF3(g) + 2 H2(g)", "route": "One closed route along that cycle's net flows, for one unit of PtSi. Others run beside it, so its net reaction needn't be the balance.", "net": {"reaction": "Pt(PF3)4(g) + SiH4(g) → PtSi(s) + 4 PF3(g) + 2 H2(g)", "electronic energy, and free energy at 200, 300 and 400 °C with each gas at 1 bar, in eV": {"rev-vdW-DF2": [0.16, -2.91, -3.48, -4.05], "r²SCAN+rVV10": [0.96, -2.1, -2.68, -3.24], "optB88-vdW": [0.26, -2.81, -3.38, -3.94], "RPBE": [0.2, -2.86, -3.43, -4.0]}, "agreement": "The functionals agree on the sign at 300 °C, where they differ by up to 0.80 eV, or 25% of its mean size.", "by_other_methods": {"about": "Enthalpy at 298 K, partly from measurement. The gases and the solid's free atoms are in each method, in Gaussians, with rev-vdW-DF2's vibrations. The atoms condense by their elements' measured enthalpies of sublimation (CRC Handbook, 2000), and a compound forms from its elements in rev-vdW-DF2. It has no spin–orbit coupling, whose lowering of a heavy atom would put deposition further downhill. No rate or simulation uses it. Against the tabulated enthalpies of 12 reductions of gaseous halides and oxides by H₂, the mean absolute error was 0.46 eV (20% of the mean size) in ωB97M-V, 0.55 (23%) in ωB97M(2) and 0.35 (15%) in CCSD(T). So ωB97M-V missed our pass mark (0.5 eV and 15%). On the 26 reactions by which the slabs' methods were checked, the mean absolute error was 0.72 eV (21% of the mean size) in ωB97M-V, 0.85 (25%) in ωB97M(2) and 0.32 (9.4%) in CCSD(T). On the 3 that burn ligands, the mean absolute error was 1.68 eV (2.7% of the mean size) in ωB97M-V, 1.68 (2.7%) in ωB97M(2) and 0.32 (2.1%) in CCSD(T) (on the 1 that gave a value). No scored case had Rh or Ir.", "enthalpy_at_25_°C_eV": {"CCSD(T)": 0.1, "ωB97M-V": -0.06, "ωB97M(2)": 0.43}}}, "doses": [{"dose": "Pt(PF3)4", "sum": "Pt(PF3)4(g) + Si* → PtSi(s) + 4 PF3(g)", "steps": [{"step": "Pt(PF3)4(g) → Pt(PF3)4*", "rev-vdW-DF2": [-0.52, 0.0, 3.5, 3.4, 2.9], "r²SCAN+rVV10": [-0.66, 0.0, 3.5, 3.5, 3.5], "optB88-vdW": [-0.73, 0.0, 3.5, 3.5, 3.5], "RPBE": [0.27, 0.27, -4.2, -3.5, -2.9]}, {"step": "Pt(PF3)4* → Pt(PF3)3* + PF3*", "note": "Its top is the highest of several saddles.", "rev-vdW-DF2": [-0.8, 0.45, 7.6, 8.5, 9.0], "r²SCAN+rVV10": [-1.0, 0.34, 8.8, 9.4, 9.9], "optB88-vdW": [-0.74, 0.42, 7.9, 8.7, 9.3], "RPBE": [0.1, 1.14, 0.3, 2.4, 3.9], "bonds_at_the_saddle": "Pt–P 2.44 Å", "log10_prefactor": 12.4}, {"step": "Pt(PF3)3* → Pt(PF3)2* + PF3*", "rev-vdW-DF2": [-0.38, 0.36, 9.7, 10.4, 10.8], "r²SCAN+rVV10": [-0.52, 0.48, 8.4, 9.3, 9.9], "optB88-vdW": [-0.27, 0.34, 9.9, 10.5, 11.0], "RPBE": [-0.21, 0.34, 9.9, 10.5, 11.0], "bonds_at_the_saddle": "Pt–P 2.78 Å", "log10_prefactor": 13.5}, {"step": "Pt(PF3)2* → Pt(PF3)* + PF3*", "rev-vdW-DF2": [0.64, 0.89, 3.6, 5.3, 6.4], "r²SCAN+rVV10": [0.73, 1.08, 1.6, 3.6, 5.0], "optB88-vdW": [0.64, 0.85, 4.0, 5.6, 6.7], "RPBE": [0.62, 0.93, 3.2, 4.9, 6.1], "bonds_at_the_saddle": "Pt–P 3.22 Å", "log10_prefactor": 13.1}, {"step": "Pt(PF3)* → Pt* + PF3*", "rev-vdW-DF2": [1.43, 1.55, -2.6, 0.3, 2.3], "r²SCAN+rVV10": [1.61, 1.87, -6.1, -2.6, -0.2], "optB88-vdW": [1.4, 1.48, -2.0, 0.7, 2.6], "RPBE": [2.0, 2.0, -8.3, -4.5, -1.9], "bonds_at_the_saddle": "Pt–P 3.18 Å", "log10_prefactor": 13.8}, {"step": "PF3* → PF3(g)", "times": "4", "rev-vdW-DF2": [0.45, 0.45, 12.8, 13.1, 13.1], "r²SCAN+rVV10": [0.71, 0.71, 9.9, 11.0, 11.8], "optB88-vdW": [0.45, 0.45, 12.7, 13.1, 13.1], "RPBE": [-0.21, 0.0, 13.0, 13.1, 13.1], "log10_prefactor": 17.0}, {"step": "Pt* → Pt(s)", "reaction_energy_eV": {"rev-vdW-DF2": -0.51, "r²SCAN+rVV10": -0.51, "optB88-vdW": -0.49, "RPBE": -0.42}}, {"step": "Pt(s) + Si* → PtSi(s)", "reaction_energy_eV": {"rev-vdW-DF2": -1.54, "r²SCAN+rVV10": -1.6, "optB88-vdW": -1.52, "RPBE": -1.53}}]}, {"dose": "SiH4", "sum": "SiH4(g) → 2 H2(g) + Si*", "steps": [{"step": "SiH4(g) → SiH4*", "rev-vdW-DF2": [-0.22, 0.0, 5.2, 5.1, 5.1], "r²SCAN+rVV10": [-0.24, 0.0, 5.2, 5.1, 5.1], "optB88-vdW": [-0.28, 0.0, 5.2, 5.1, 5.1], "RPBE": [0.13, 0.13, 2.7, 3.2, 3.6]}, {"step": "SiH4* → SiH3* + H*", "rev-vdW-DF2": [-1.32, 0.4, 7.7, 8.3, 8.8], "r²SCAN+rVV10": [-1.63, 0.3, 8.7, 9.2, 9.5], "optB88-vdW": [-1.26, 0.49, 6.7, 7.6, 8.1], "RPBE": [-1.31, 0.53, 6.3, 7.2, 7.8], "bonds_at_the_saddle": "Si–H 1.69 Å", "log10_prefactor": 11.8}, {"step": "SiH3* → SiH2* + H*", "rev-vdW-DF2": [-0.28, 0.72, 4.3, 5.6, 6.5], "r²SCAN+rVV10": [-0.41, 0.74, 4.1, 5.4, 6.3], "optB88-vdW": [-0.21, 0.81, 3.4, 4.8, 5.8], "RPBE": [-0.11, 0.95, 1.8, 3.5, 4.7], "bonds_at_the_saddle": "Si–H 1.77 Å", "log10_prefactor": 11.9}, {"step": "SiH2* → SiH* + H*", "rev-vdW-DF2": [-0.39, 0.61, 7.3, 8.3, 9.0], "r²SCAN+rVV10": [-0.42, 0.65, 6.9, 8.0, 8.7], "optB88-vdW": [-0.35, 0.68, 6.6, 7.7, 8.5], "RPBE": [-0.4, 0.62, 7.3, 8.3, 9.0], "bonds_at_the_saddle": "Si–H 1.89 Å", "log10_prefactor": 13.7}, {"step": "SiH* → Si* + H*", "rev-vdW-DF2": [-0.32, 0.44, 9.1, 9.8, 10.3], "r²SCAN+rVV10": [-0.53, 0.49, 8.6, 9.4, 9.9], "optB88-vdW": [-0.29, 0.46, 8.8, 9.6, 10.1], "RPBE": [-0.44, 0.46, 8.8, 9.6, 10.1], "bonds_at_the_saddle": "Si–H 1.93 Å", "log10_prefactor": 13.6}, {"step": "2 H* → H2*", "times": "2", "rev-vdW-DF2": [1.23, 1.66, -3.5, -0.6, 1.4], "r²SCAN+rVV10": [1.59, 1.9, -6.1, -2.7, -0.3], "optB88-vdW": [1.2, 1.7, -4.0, -1.0, 1.1], "RPBE": [1.2, 1.7, -3.9, -0.9, 1.2], "bonds_at_the_saddle": "H–H 0.98 Å", "log10_prefactor": 14.0}, {"step": "H2* → H2(g)", "times": "2", "rev-vdW-DF2": [0.05, 0.05, 11.8, 11.7, 11.6], "r²SCAN+rVV10": [0.05, 0.05, 11.8, 11.8, 11.7], "optB88-vdW": [0.07, 0.07, 11.6, 11.5, 11.5], "RPBE": [-0.01, 0.0, 12.4, 12.3, 12.1], "log10_prefactor": 12.2}]}]}, "competing_reactions": {"fastest_steps_of_each_reactant_and_ligand": {"Pt(PF3)4*": [{"step": "Pt(PF3)4* → Pt(PF3)4(g)", "rev-vdW-DF2": [0.52, 0.52, 12.4, 13.1, 13.1], "r²SCAN+rVV10": [0.66, 0.66, 10.9, 12.0, 12.6], "optB88-vdW": [0.73, 0.73, 10.1, 11.3, 12.1], "RPBE": [-0.27, 0.0, 13.0, 13.1, 13.1], "log10_prefactor": 17.6}, {"step": "Pt(PF3)4* → Pt(PF3)3* + PF3*", "values": "as above"}], "SiH4*": [{"step": "SiH4* → SiH4(g)", "rev-vdW-DF2": [0.22, 0.22, 11.7, 12.0, 12.1], "r²SCAN+rVV10": [0.24, 0.24, 11.6, 11.8, 11.9], "optB88-vdW": [0.28, 0.28, 11.1, 11.4, 11.6], "RPBE": [-0.13, 0.0, 13.0, 13.1, 13.1], "log10_prefactor": 13.9}, {"step": "SiH4* → SiH3* + H*", "values": "as above"}], "PF3*": [{"step": "PF3* → PF3(g)", "values": "as above"}, {"step": "PF3* → PF2* + F*", "rev-vdW-DF2": [-1.29, 0.72, 6.5, 7.8, 8.7], "r²SCAN+rVV10": [-1.45, 0.92, 4.4, 6.0, 7.2], "optB88-vdW": [-1.25, 0.7, 6.8, 8.0, 8.9], "RPBE": [-1.57, 0.63, 7.5, 8.6, 9.4], "bonds_at_the_saddle": "F–P 1.85 Å", "log10_prefactor": 14.1}]}, "the_precursor_alone": {"about": "One dose and purge of the precursor on the clean face at 400 °C, in rev-vdW-DF2's simulation.", "gases_given_off_less_taken_up_per_nm2": {"PF3(g)": 8.0, "Pt(PF3)4(g)": -2.0}, "left_on_each_nm2": {}, "one_of_its_routes": "5 PtSi(s) + Pt(PF3)4(g) → Pt6Si5(s) + 4 PF3(g)", "steps": [{"step": "Pt(PF3)4(g) → Pt(PF3)4*", "values": "as above"}, {"step": "Pt(PF3)4* → Pt(PF3)3* + PF3*", "values": "as above"}, {"step": "Pt(PF3)3* → Pt(PF3)2* + PF3*", "values": "as above"}, {"step": "Pt(PF3)2* → Pt(PF3)* + PF3*", "values": "as above"}, {"step": "Pt(PF3)* → Pt* + PF3*", "values": "as above"}, {"step": "PF3* → PF3(g)", "times": "4", "values": "as above"}, {"step": "Pt* → Pt(s)", "values": "as above"}, {"step": "6 PtSi(s) → Pt6Si5(s) + Si*", "reaction_energy_eV": {"rev-vdW-DF2": 0.8, "r²SCAN+rVV10": 0.7, "optB88-vdW": 0.73, "RPBE": 0.7}}, {"step": "Pt(s) + Si* → PtSi(s)", "values": "as above"}]}, "by_thermodynamics": {"about": "Each reactant's most favourable overall reaction by itself or with the film, whatever its rate, among the calculated solids and this network's gases, by rev-vdW-DF2's free energy at 300 °C.", "Pt(PF3)4": {"reaction": "5 PtSi(s) + Pt(PF3)4(g) → 2 Pt2Si(s) + 2 PtP2(s) + 3 SiF4(g)", "electronic energy, and free energy at 200, 300 and 400 °C with each gas at 1 bar, in eV": {"rev-vdW-DF2": [-10.28, -11.28, -11.47, -11.65], "r²SCAN+rVV10": [-10.92, -11.92, -12.11, -12.29], "optB88-vdW": [-10.7, -11.71, -11.89, -12.07], "RPBE": [-9.52, -10.53, -10.71, -10.89]}, "agreement": "The functionals agree on the sign at 300 °C, where they differ by up to 1.40 eV, or 12% of its mean size."}, "SiH4": {"reaction": "SiH4(g) → Si(s) + 2 H2(g)", "electronic energy, and free energy at 200, 300 and 400 °C with each gas at 1 bar, in eV": {"rev-vdW-DF2": [-0.24, -0.74, -0.84, -0.94], "r²SCAN+rVV10": [-0.18, -0.69, -0.78, -0.88], "optB88-vdW": [-0.2, -0.7, -0.8, -0.9], "RPBE": [0.0, -0.51, -0.6, -0.7]}, "agreement": "The functionals agree on the sign at 300 °C, where they differ by up to 0.24 eV, or 32% of its mean size."}}, "decomposition_in_the_gas": {"method": "Single points in Gaussian bases in our DFT code, on PBE0-D3(BJ) structures, for the single steps that a search with the learned potential OrbMol-v2 found likeliest. Saddles have transition-state theory's rates, and bonds that break without one a ceiling, from rejoining at every collision. The rates are for 10 Pa of the vapour in 100 Pa of N2, and are forward ones alone, so less is lost where the products rejoin. Surfaces, chains and routes of several steps aren't counted, and can be far faster. Against 5 measured rates of silanes' and aluminium alkyls' eliminations at high pressure, the rates were off by a mean factor of 18.1 in ωB97M-V, 19.8 in PBE0-D3(BJ) and 86.0 in r²SCAN-D4. As free-energy barriers, in ωB97M-V, 8 differences between them of over 0.2 eV (0.68 on average) were 29% off, and 100% had the right sign. So ωB97M-V missed our pass mark (tenfold, with differences under 50% off and 85% right in sign). No transition metal's rate was checked, nor the slowing at low pressure. These rates aren't in the simulation.", "Pt(PF3)4": {"fastest_at_400_°C": "Pt(PF3)4 → Pt(PF3)3 + PF3", "log10 of a ceiling on the calculated channels' forward rate per second at 200, 300 and 400 °C": {"ωB97M-V": [6.3, 6.7, 6.8], "PBE0-D3(BJ)": [6.0, 6.6, 6.7], "r²SCAN-D4": [5.8, 6.5, 6.7], "ωB97M(2)": [6.0, 6.6, 6.7], "CCSD(T)": [6.3, 6.7, 6.8]}}, "SiH4": {"fastest_at_400_°C": "SiH4 → SiH2 + H2", "doubts": ["This molecule is one of the check's. At 837 °C and high pressure, ωB97M-V's rate for single molecules is 7.4 times too slow."], "log10 of the calculated channels' forward rate per second at 200, 300 and 400 °C": {"ωB97M-V": [-13.9, -9.4, -6.3], "PBE0-D3(BJ)": [-14.8, -10.2, -6.9], "r²SCAN-D4": [-15.2, -10.5, -7.2], "ωB97M(2)": [-14.9, -10.2, -7.0], "CCSD(T)": [-14.4, -9.8, -6.7]}}}}, "simulated_growth": {"about": "Simulated every 25 °C. Growth is the metal's atoms a nm² in the last cycle, and counts from 0.15. It's unlimited, as in chemical vapour deposition, if it's over 30 or if a dose of the precursor by itself still deposits over a quarter as much after 200 to 1,900 s of it, on the shared steps, which lack any traps or routes that this cycle's add. That deposit may then still be changing, by tenfold or more. What one reactant deposits otherwise is named at about that share, and etching is a net loss of the metal. Such rates assume an endless supply of gas. Self-limited growth needn't be saturated, since the cycle may clear the residues that stop a reactant by itself. A window is where growth is self-limited, the metal's share of the deposit is within 9 at.% of the film's, the precursor doesn't go on depositing with its residues, and no foreign solid is named. One is named only if it's favoured at the end of every dose (in unlimited growth, of the precursor's), among the elements and the incomplete set of compounds, nearly all binary, that were calculated. The face also has to hold over one atom a nm² of each of its foreign elements, even if only in whole ligands, so a solid may be favoured within a window too. Of several, the one that gains most for each of its atoms is named, though another may be more stable. Wherever growth passed those tests as self-limited, up to five cycles were also run with the precursor's dose 100 times as long, and likewise with that of any co-reactant with Al or Zn. The precursor's part of a deposit is its metal, and that co-reactant's is all the rest. Unless that part was then under 4.5 atoms a nm², or under 7.5 times the usual growth, whole runs followed with the dose 10 and 100 times as long, and one that swings gives its mean. A rise from one length to the next is steep if each usual dose's length adds over 0.15 atoms a nm², and over a quarter of the usual growth. Growth doesn't count as self-limited where that part passes 45 atoms a nm² (80 for the precursor on a metal, with a co-reactant of Si or B, or with one of Al or Zn where the precursor alone deposits under 0.15) with or after a steep rise, even if it then levels off. Where the hundredfold dose gave under 45, but over 13.5 and over 22.5 times the usual growth, a dose 1,000 times as long was run too, which counts only if its own rise is steep. All those runs start from the clean face, which a longer dose can poison sooner, so a rise can be missed. The amounts are given up to 400 °C, and not for the further runs. All four functionals put every checked deposition from a halide, a carbonyl or RuO4 too far uphill, by about half of its enthalpy's mean size, so a lack of growth, or etching, may be false even where they agree.", "doubt": "Any metal from the precursor by itself grows at this compound face's rates, though it would soon cover the face, so such growth may be false. Growth counts as self-limited at 525 to 650 °C in rev-vdW-DF2; 600 to 650 °C in optB88-vdW, though it's unlimited at a lower temperature. Only thresholds tell the two apart, so it may still rise in step with the dose. Near or below the simulated amounts of Si*, DFT's layers rebuild the face or react, so their saturation is unsure, and a real face may go on reacting. Whether rev-vdW-DF2 has a window rests on which adsorbates are assumed to crowd each other.", "rev-vdW-DF2": {"°C": [100, 150, 200, 250, 300, 350, 400], "Pt in a cycle": [0, 0, 0.095, 0.75, 1.2, 1.8, 1.9], "Si in a cycle": [0, 0, 0.095, 0.74, 1.2, 1.8, 1.9], "Pt from the precursor alone": [0, 0, 0, 0.24, 0.89, 1.5, 1.6], "atoms a nm² in a cycle with longer doses of Pt(PF3)4": {"225 °C": {"times as long": [1, 10, 100], "Pt": [0.34, 1.1, 6.9], "Si": [0.34, 1.1, 6.9]}}, "still_changing_in_the_last_cycle": "600 to 650 °C", "at_200_°C_where_the_cycles_give_no_growth": {"left_on_each_nm2": {"Si*": 10, "H*": 5.0, "Pt(PF3)*": 1.6}, "most_limiting_step": "Pt(PF3)* → Pt* + PF3*, in the dose and purge of SiH4. Its barrier on the bare face is 1.55 eV. Made ten times faster both ways, it raises the growth a few cycles later from 0.095 to 0.44, the most of 14 tried that pile up no residue. Over the last 20 of 200 more cycles the mean growth is 0.44 with that haste, and 0.095 without. It makes a bare adatom, which real growth may not need."}}, "r²SCAN+rVV10": {"°C": [100, 150, 200, 250, 300, 350, 400], "Pt in a cycle": [0, 0, 0, 0.0067, 0.23, 2.4, 5.0], "Si in a cycle": [0, 0, 0, 0.0067, 0.23, 2.4, 5.0], "Pt from the precursor alone": [0, 0, 0, 0, 0.078, 1.1, 4.9], "still_changing_in_the_last_cycle": "475 to 500 and 650 °C", "at_275_°C_where_the_cycles_give_no_growth": {"left_on_each_nm2": {"Si*": 16, "H*": 5.0, "Pt(PF3)*": 4.5}, "most_limiting_step": "Pt(PF3)* → Pt* + PF3*, in the dose and purge of SiH4. Its barrier on the bare face is 1.87 eV. Made ten times faster both ways, it raises the growth a few cycles later from 0.044 to 0.4, the most of 14 tried that pile up no residue. Over the last 20 of 200 more cycles the mean growth is 0.4 with that haste, and 0.044 without. It makes a bare adatom, which real growth may not need."}}, "optB88-vdW": {"°C": [100, 150, 200, 250, 300, 350, 400], "Pt in a cycle": [0, 0.019, 1.1, 5.2, 21, 49, 73], "Si in a cycle": [0, 0.019, 1.1, 5.2, 21, 49, 73], "Pt from the precursor alone": [0, 0.0061, 0.058, 1.2, 5.9, 9.6, 0.043], "the same if its residues can form solids": [0, 0.0061, 0.058, 1.2, 5.9, 16, 0.033], "atoms a nm² in a cycle with longer doses of Pt(PF3)4": {"200 °C": {"times as long": [1, 10, 100], "Pt": [1.1, 2.2, 13], "Si": [1.1, 2.2, 6.8]}, "225 °C": {"times as long": [1, 10, 100], "Pt": [3.4, 9.1, 27], "Si": [3.4, 9.1, 17]}, "250 °C": {"times as long": [1, 10, 100], "Pt": [5.2, 26, 64], "Si": [5.2, 26, 37]}}, "still_changing_in_the_last_cycle": "525 to 650 °C", "at_150_°C_where_the_cycles_give_no_growth": {"left_on_each_nm2": {"Si*": 10, "H*": 5.1, "Pt(PF3)*": 4.5}, "most_limiting_step": "Pt(PF3)* → Pt* + PF3*, in the dose and purge of SiH4. Its barrier on the bare face is 1.48 eV. Made ten times faster both ways, it raises the growth a few cycles later from 0.019 to 0.19, the most of 12 tried that pile up no residue. Over the last 20 of 200 more cycles the mean growth is 0.19 with that haste, and 0.019 without. It makes a bare adatom, which real growth may not need."}}, "RPBE": {"°C": [100, 150, 200, 250, 300, 350, 400], "Pt in a cycle": [0, 0, 0, 0, 0, 0, 0], "Si in a cycle": [0, 0, 0, 0, 0, 0, 0], "Pt from the precursor alone": [0, 0, 0, 0, 0, 0, 0], "at_400_°C_where_the_cycles_give_no_growth": {"left_on_each_nm2": {"Si*": 11}}}, "rev-vdW-DF2, if every adsorbate crowds every other": {"50 to 650 °C": "no growth of PtSi"}}, "one_simulated_cycle": {"about": "Cycle 100 of rev-vdW-DF2's simulation at 225 °C, on each nm². Only the largest amounts are given.", "doses": [{"dose": "Pt(PF3)4", "gases_given_off_less_taken_up": {"PF3(g)": 1.1, "Pt(PF3)4(g)": -0.34, "H2(g)": 0.038}, "left_after_its_purge": {"Si*": 10, "H*": 4.9, "Pt(PF3)*": 1.0}, "change_in_solids": {"PtSi(s)": 0.09}}, {"dose": "SiH4", "gases_given_off_less_taken_up": {"H2(g)": 0.64, "SiH4(g)": -0.34, "PF3(g)": 0.22}, "left_after_its_purge": {"Si*": 10, "H*": 5.0, "Pt(PF3)*": 0.78}, "change_in_solids": {"PtSi(s)": 0.25}}]}}